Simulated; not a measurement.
{"formula": "Am2Ti3O8", "space_group": "C2/m", "property": "magnetic ground state among collinear orders", "method": {"name": "r²SCAN+U (U = 1.4 eV on Ti)", "program": "dft", "known_error": "On oxides and halides with a U in our tests, it told rightly whether a magnet has a net moment or is an antiferromagnet in 158 of 184, missed measured ordered moments by 0.3 μB on average, and gave an order to 10 of 11 that really have none."}, "notes": ["The moments are spins alone, and a site's is that within a sphere whose radius is about 0.4 of its atom's shortest bond.", "A label such as Ti1 counts that element's sites, in the structure's order.", "The values with spin–orbit coupling rest on a further run, with no atom moved and the spins started along c. All the others leave it out.", "The polarisation is averaged over about 0.1 eV.", "Nearly all the compounds of Am from which the hull is built are copies of like elements' compounds, so a missing competing phase is likelier than usual.", "A partly filled 5f shell has several states in r²SCAN, and a calculation can end in one that is up to 0.1 eV per atom above the lowest, with another gap and another ranking of the magnetic orders. In our tests against measurement, r²SCAN bound trivalent americium too weakly, by about 0.8 eV for each Am atom, and tetravalent by 0.4. So it can make americium divalent where it really isn't.", "The moments on americium are the spins alone, without the orbital moment. In trivalent americium, the usual kind, the orbital moment cancels the spin, so americium may really have no moment."], "caution": "Some of these results are doubtful; see the notes after them.", "values": {"magnetic_order": "ferromagnetic", "kind_of_order_is_decided_in_this_method": true, "net_moment_μB_per_formula_unit": 14.0, "magnetisation_T": 0.96, "site_moments_μB": {"Am": 5.76, "Ti1": 0.19, "Ti2": 0.27, "O2": -0.03, "O3": -0.04}, "spin_polarisation_at_fermi_level_percent": 100, "whole_band_gap_of_the_insulating_spin_eV": 4.03, "with_spin_orbit": {"sizes_of_spin_moments_μB": {"Am": 5.53, "Ti": 0.28}, "net_spin_moment_μB_per_formula_unit": 13.69}, "without_it_on_the_same_k_points": {"sizes_of_spin_moments_μB": {"Am": 5.76, "Ti": 0.24}, "net_spin_moment_μB_per_formula_unit": 14.0}, "list_of_orders": [{"order": "parallel spins", "energy_meV_per_magnetic_atom": 0}, {"order": "spins opposed in all of the Am–Am pairs at 3.70 Å, none at 4.48 Å and all at 4.75 Å", "energy_meV_per_magnetic_atom": 11.2}, {"order": "spins opposed in all of the Am–Am pairs at 3.70 Å, all at 4.48 Å and all at 4.75 Å", "energy_meV_per_magnetic_atom": 12.0}, {"order": "spins opposed in half of the Am–Am pairs at 3.70 Å, half at 4.48 Å and all at 4.75 Å", "energy_meV_per_magnetic_atom": 16.1}]}, "structure": {"cell": {"a": 11.391, "b": 6.17, "c": 5.156, "beta": 110.5}, "sites": [["Am", "4i", 0.2774, 0, 0.8311], ["Ti", "2a", 0, 0, 0], ["Ti", "4h", 0, 0.2635, 0.5], ["O", "4i", 0.0959, 0, 0.4023], ["O", "4i", 0.3957, 0, 0.5388], ["O", "8j", 0.1033, 0.2187, 0.8961]], "relaxed_in": "r²SCAN+U (U = 1.4 eV on Ti)", "starting_structure": "a guess, made by putting other elements into another crystal's structure, with its cell estimated from like compounds, by learned potentials and a fit to DFT's volumes"}, "ground_state": {"method": "r²SCAN+U", "program": "dft", "energy_above_hull_meV_per_atom": 26}, "notes_on_the_results": {"notes": ["By their coarse meshes of k-points, the list's energies can be several meV off.", "The pairs that O bridges at over 140° are Am–O–Ti at 4.34 Å (159°).", "This is the lowest state found from 28 collinear starts. The list's distances and energies, per Am, are from rougher runs with fewer k-points, on the structure relaxed from parallel spins. With the two compared states relaxed and with the full k-points, the best other state lies 10.8 meV per Am higher. The list leaves out further states, from +16.3 up.", "The electrons with a U may settle in several states, and this is the lowest that a search found in this cell.", "It is a half-metal, with its gap in the minority spin. r²SCAN puts the filled 5f levels of americium too high and the empty ones too low, which can close a gap, and then makes its magnetic order and spin polarisation unreliable.", "The crystal comes out as a metal with its U, which suits insulators: a U favours moments, and an order of charges or orbitals that would open a gap can be missed.", "Spin–orbit coupling takes the ground state's density of states at the Fermi level from 0.18 to 0.52 per eV per atom. So large a change may come from a sharp peak, and is then unreliable."]}}